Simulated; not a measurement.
{"material": "amorphous Si₀.₆Ta₀.₄O₁.₆N₀.₄ on monolayer WS₂", "family": "amorphous insulators on monolayer channels", "design": {"channel": "WS2", "host": "Si", "guest": "Ta", "share": 0.4, "nitrogen": 0.2}, "what": "one cell of amorphous Si₀.₆Ta₀.₄O₁.₆N₀.₄", "formula": "Ta14N14O56Si21", "method": "Quenched from the melt with the learned potential PET-MAD, which also gave the vibrations, and relaxed with its cell in r²SCAN (our DFT code). The gap with vibrations is from one snapshot, so its difference from the gap at rest is noisy. A gap is at Γ. It passes over one filled level for every 20 anions, and up to as many empty ones that are spread over fewer than ten atoms. The optical permittivity is from r²SCAN in VASP.", "check_against_measurements": {"summary": "This method failed its check, against 20 barriers for holes by photoemission on MoS₂ and WS₂ of one or more layers. A change of insulator was 1.31 eV off (root mean square), where 0.5 was allowed and predicting no change gives 1.28. The values were 1.0 eV off, and the worst, one each of TiO₂ and ZnO, 2.5 eV. Three changes of channel on silica were 0.95 eV off, against 0.57. Six conduction edges by internal photoemission were from 0.4 eV too low to 1.4 eV too high. These figures are from before hydrogen was tethered to the anions in the melt. The channel's gap, which the barrier for electrons subtracts, is unchecked, as are the density, the permittivity and the bonds.", "properties": {}}, "caveats": ["By our own rule, a cell is partly crystallised if its cations' strongest Bragg peak is over half a perfect crystal's. Glassy ones have 0.15 to 0.4 of it, and some lie between.", "The hybrid's gaps of these glasses can miss those of real films by about 2 eV either way. Silica's is 9.9 eV against a measured 8.9 (Afanas'ev and Stesmans, 2000)."], "quench_ps": 14.1, "partly_crystallised": false, "density_g_cm3": 4.438, "optical_permittivity_zz": 3.052, "gap_ev": {"r2scan": 2.888, "hse06": 3.831, "dielectric_dependent_pbe0": 5.258, "dielectric_dependent_pbe0_with_vibrations": 5.317}, "cations": {"Si": {"anions_around": 4.0, "median_bond_angstrom": 1.637}, "Ta": {"anions_around": 5.5, "median_bond_angstrom": 1.946}}, "largest_force_left_ev_angstrom": 0.027, "structure_from_learned_potential": {"lattice_angstrom": [[11.596, 0.0, 0.0], [0.0, 11.596, 0.0], [0.0, 0.0, 11.596]], "sites_fractional": [["Si", 0.0434, 0.9057, 0.9302], ["N", 0.2727, 0.5048, 0.9782], ["Si", 0.4533, 0.7363, 0.0458], ["Ta", 0.1613, 0.5781, 0.7202], ["Si", 0.3193, 0.9859, 0.6743], ["O", 0.9665, 0.3663, 0.3733], ["O", 0.1764, 0.305, 0.0527], ["Ta", 0.4592, 0.97, 0.0286], ["Ta", 0.1265, 0.4408, 0.992], ["O", 0.7783, 0.2425, 0.3708], ["Ta", 0.911, 0.604, 0.1575], ["O", 0.2627, 0.2731, 0.5576], ["N", 0.0296, 0.9958, 0.8146], ["O", 0.5018, 0.617, 0.9895], ["O", 0.1581, 0.806, 0.4177], ["O", 0.5425, 0.837, 0.0934], ["O", 0.2483, 0.4353, 0.7343], ["Si", 0.5536, 0.3699, 0.7325], ["N", 0.8893, 0.8442, 0.6662], ["N", 0.3637, 0.265, 0.8862], ["O", 0.3733, 0.6975, 0.1546], ["Si", 0.2937, 0.5443, 0.4632], ["O", 0.3065, 0.9428, 0.5424], ["Si", 0.9561, 0.9653, 0.6877], ["Si", 0.427, 0.1717, 0.2273], ["O", 0.6479, 0.0809, 0.7579], ["Ta", 0.6533, 0.5719, 0.336], ["O", 0.6224, 0.2825, 0.8182], ["O", 0.395, 0.4495, 0.4829], ["O", 0.7352, 0.2441, 0.5976], ["O", 0.9631, 0.3084, 0.9872], ["N", 0.3863, 0.8536, 0.338], ["O", 0.8755, 0.3251, 0.7615], ["O", 0.8117, 0.6837, 0.8204], ["Si", 0.0052, 0.3702, 0.7486], ["N", 0.0963, 0.2576, 0.7863], ["O", 0.5162, 0.3956, 0.0676], ["Ta", 0.4146, 0.2882, 0.4994], ["Si", 0.8423, 0.762, 0.9294], ["O", 0.1952, 0.0089, 0.3645], ["O", 0.9799, 0.7817, 0.9226], ["O", 0.9996, 0.6409, 0.4519], ["Si", 0.8865, 0.7082, 0.6987], ["Si", 0.6103, 0.337, 0.1528], ["O", 0.7968, 0.6189, 0.2859], ["Si", 0.8309, 0.0076, 0.9933], ["O", 0.8184, 0.6102, 0.6186], ["N", 0.037, 0.4385, 0.6216], ["Si", 0.0353, 0.7523, 0.3731], ["O", 0.8765, 0.082, 0.669], ["O", 0.341, 0.6256, 0.3648], ["O", 0.173, 0.8675, 0.9581], ["O", 0.7784, 0.8854, 0.9446], ["Ta", 0.0224, 0.1521, 0.8952], ["Ta", 0.0474, 0.9987, 0.4249], ["O", 0.4018, 0.1861, 0.3663], ["O", 0.4788, 0.4663, 0.8023], ["N", 0.7233, 0.2821, 0.0722], ["O", 0.9777, 0.1366, 0.3835], ["O", 0.7617, 0.4405, 0.4756], ["Ta", 0.2702, 0.2695, 0.7295], ["O", 0.1484, 0.1093, 0.9879], ["O", 0.053, 0.4761, 0.8396], ["O", 0.5462, 0.6747, 0.286], ["Ta", 0.4294, 0.4735, 0.9557], ["Si", 0.7147, 0.5316, 0.5772], ["N", 0.5737, 0.0874, 0.9758], ["O", 0.0498, 0.5435, 0.0919], ["O", 0.3676, 0.0525, 0.9125], ["O", 0.6299, 0.4339, 0.2537], ["O", 0.4515, 0.0187, 0.7088], ["Si", 0.91, 0.2456, 0.3283], ["N", 0.5703, 0.1992, 0.1945], ["Si", 0.2777, 0.897, 0.4129], ["Si", 0.6588, 0.1453, 0.0835], ["O", 0.9568, 0.8715, 0.3779], ["Si", 0.7118, 0.3027, 0.4774], ["N", 0.8449, 0.123, 0.9019], ["Si", 0.4065, 0.7246, 0.2886], ["O", 0.7579, 0.0473, 0.1073], ["O", 0.2693, 0.882, 0.7505], ["O", 0.0209, 0.658, 0.7048], ["Ta", 0.0308, 0.4798, 0.4693], ["O", 0.2424, 0.6081, 0.5783], ["O", 0.8557, 0.451, 0.1363], ["Ta", 0.5021, 0.1342, 0.8181], ["O", 0.0545, 0.9919, 0.5812], ["O", 0.6415, 0.4556, 0.6648], ["O", 0.231, 0.683, 0.822], ["N", 0.3778, 0.059, 0.1412], ["O", 0.5764, 0.3098, 0.4554], ["O", 0.9671, 0.978, 0.0305], ["N", 0.3909, 0.8226, 0.947], ["Si", 0.8653, 0.3175, 0.0874], ["O", 0.9209, 0.2395, 0.1917], ["O", 0.8285, 0.6857, 0.049], ["Si", 0.2691, 0.8135, 0.8707], ["O", 0.3508, 0.2681, 0.1582], ["O", 0.0131, 0.7037, 0.2434], ["N", 0.4586, 0.2716, 0.6681], ["Ta", 0.2956, 0.1833, 0.0225], ["O", 0.6294, 0.6073, 0.4939], ["O", 0.2546, 0.1064, 0.7044], ["Ta", 0.7757, 0.1802, 0.7504], ["O", 0.1808, 0.4754, 0.4125]]}, "structure_after_r2scan": {"lattice_angstrom": [[11.585, -0.288, 0.169], [-0.288, 11.513, -0.34], [0.169, -0.34, 11.844]], "sites_fractional": [["Si", 0.0445, 0.9189, 0.9226], ["N", 0.2831, 0.5141, 0.9661], ["Si", 0.4431, 0.7426, 0.048], ["Ta", 0.1585, 0.5826, 0.7114], ["Si", 0.3147, 0.9982, 0.6796], ["O", 0.9814, 0.3019, 0.3975], ["O", 0.1867, 0.3205, 0.048], ["Ta", 0.4483, 0.977, 0.0322], ["Ta", 0.1366, 0.4428, 0.972], ["O", 0.7727, 0.2122, 0.3773], ["Ta", 0.9239, 0.6062, 0.1497], ["O", 0.269, 0.2694, 0.5579], ["N", 0.0331, 0.0056, 0.8118], ["O", 0.5065, 0.6273, 0.9985], ["O", 0.1427, 0.8043, 0.4312], ["O", 0.5261, 0.8542, 0.0988], ["O", 0.2497, 0.4436, 0.7289], ["Si", 0.5599, 0.3787, 0.7305], ["N", 0.8898, 0.8447, 0.6707], ["N", 0.3777, 0.2746, 0.8898], ["O", 0.3619, 0.7012, 0.1541], ["Si", 0.281, 0.5377, 0.4511], ["O", 0.2984, 0.9523, 0.5496], ["Si", 0.9583, 0.9694, 0.6899], ["Si", 0.4204, 0.1838, 0.2224], ["O", 0.6481, 0.0755, 0.7724], ["Ta", 0.6503, 0.593, 0.3204], ["O", 0.6183, 0.2859, 0.8096], ["O", 0.3925, 0.4575, 0.4645], ["O", 0.7326, 0.2277, 0.6033], ["O", 0.9679, 0.3098, 0.0029], ["N", 0.3747, 0.8516, 0.3471], ["O", 0.881, 0.3214, 0.7749], ["O", 0.8163, 0.6762, 0.8166], ["Si", 0.0103, 0.3732, 0.7538], ["N", 0.1046, 0.2783, 0.8073], ["O", 0.5295, 0.4062, 0.0651], ["Ta", 0.4191, 0.3025, 0.4924], ["Si", 0.8469, 0.7556, 0.9281], ["O", 0.187, 0.0007, 0.3732], ["O", 0.9825, 0.7903, 0.9111], ["O", 0.9953, 0.6062, 0.4426], ["Si", 0.8899, 0.709, 0.698], ["Si", 0.6123, 0.3462, 0.1492], ["O", 0.7912, 0.6446, 0.2642], ["Si", 0.8271, 0.0075, 0.9901], ["O", 0.8247, 0.614, 0.61], ["N", 0.039, 0.4286, 0.625], ["Si", 0.0286, 0.7262, 0.3832], ["O", 0.8791, 0.0826, 0.6743], ["O", 0.3134, 0.6192, 0.3503], ["O", 0.1724, 0.885, 0.9515], ["O", 0.7777, 0.8753, 0.9504], ["Ta", 0.0216, 0.1636, 0.9011], ["Ta", 0.0355, 0.9698, 0.4254], ["O", 0.3987, 0.1994, 0.359], ["O", 0.4987, 0.4793, 0.8098], ["N", 0.7307, 0.2892, 0.0777], ["O", 0.952, 0.0787, 0.3543], ["O", 0.7992, 0.4151, 0.4923], ["Ta", 0.2831, 0.2815, 0.7216], ["O", 0.1454, 0.1184, 0.9858], ["O", 0.0519, 0.4926, 0.8338], ["O", 0.5282, 0.6803, 0.2916], ["Ta", 0.4393, 0.4756, 0.957], ["Si", 0.7316, 0.5199, 0.5666], ["N", 0.5698, 0.0929, 0.9811], ["O", 0.0519, 0.5508, 0.0643], ["O", 0.3657, 0.0568, 0.9151], ["O", 0.6329, 0.4438, 0.2537], ["O", 0.4475, 0.0424, 0.708], ["Si", 0.9034, 0.203, 0.3281], ["N", 0.5658, 0.2097, 0.1899], ["Si", 0.2685, 0.8991, 0.423], ["Si", 0.6598, 0.1513, 0.0849], ["O", 0.9392, 0.8319, 0.3994], ["Si", 0.7199, 0.2848, 0.4863], ["N", 0.8437, 0.1211, 0.9019], ["Si", 0.3896, 0.7228, 0.2881], ["O", 0.7514, 0.0513, 0.1029], ["O", 0.2791, 0.8889, 0.7534], ["O", 0.0242, 0.6633, 0.6943], ["Ta", 0.0172, 0.4452, 0.4737], ["O", 0.2404, 0.605, 0.5698], ["O", 0.8776, 0.4487, 0.1698], ["Ta", 0.5055, 0.1382, 0.8333], ["O", 0.0471, 0.999, 0.577], ["O", 0.6531, 0.4557, 0.659], ["O", 0.2268, 0.6894, 0.8172], ["N", 0.3627, 0.0687, 0.1397], ["O", 0.5873, 0.3115, 0.4637], ["O", 0.9638, 0.9886, 0.023], ["N", 0.3833, 0.8221, 0.9508], ["Si", 0.8728, 0.3169, 0.1061], ["O", 0.9142, 0.2268, 0.1965], ["O", 0.8421, 0.6767, 0.0401], ["Si", 0.2678, 0.8212, 0.8688], ["O", 0.3519, 0.2807, 0.1576], ["O", 0.0284, 0.6917, 0.2477], ["N", 0.4532, 0.3002, 0.6599], ["Ta", 0.2945, 0.1952, 0.0204], ["O", 0.6522, 0.5795, 0.476], ["O", 0.2467, 0.1158, 0.7134], ["Ta", 0.7766, 0.1769, 0.7538], ["O", 0.1696, 0.4528, 0.4149]]}, "run_times": ["r²SCAN and HSE06 on the channel in our DFT code, 2 runs (3 to 12 atoms): 22 to 28 s each on 16 vCPUs (AMD EPYC, Intel Xeon).", "melt, quench and vibrations of the glass with PET-MAD, 6 runs (105 atoms): 845 to 952 s each on 4 vCPUs (Intel Xeon).", "r²SCAN relaxation of the glass in our DFT code, 6 runs (105 atoms): 141 to 367 s each on 16 vCPUs (AMD EPYC, Intel Xeon).", "levels of the glass in our DFT code, once with HSE06 and twice with dielectric-dependent PBE0, 6 runs (105 atoms): 187 to 433 s each on 16 vCPUs (AMD EPYC, Intel Xeon).", "melt and quench of the film with PET-MAD, 16 runs (132 atoms): 909 to 2,405 s each on 4 vCPUs (AMD EPYC, Intel Xeon).", "relaxation of the sheet on the film with PET-MAD and D3, 16 runs (168 atoms): 237 to 1,228 s each on 4 vCPUs (AMD EPYC, Intel Xeon).", "r²SCAN+rVV10 relaxation of the stack in our DFT code, 16 runs (168 atoms): 63 to 163 s each on 16 vCPUs (AMD EPYC, Intel Xeon)."]}